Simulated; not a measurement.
{"material": "amorphous Hf₇₆La₁₉Si₅ oxide", "nominal_atomic_percent": {"Hf": 26.16, "La": 6.54, "O": 65.58, "Si": 1.72}, "how_its_cells_were_made": "The learned potential PET-MAD-S 1.6 cooled 6 melts of about 99 atoms (starting temperature 4100 to 4500 K) at 91 to 99 K/ps, with its pressure corrected to DFT's, to 45% of their starting temperature, and then to 300 K in a few ps. VASP, in r²SCAN+rVV10 without spin, then relaxed each glass's atoms and volume at 0 K. Springs kept the hot anions from pairing. So fast a quench leaves more disorder than a real glass has, and the composition may really crystallise or unmix.", "cell": "Number 5 of 6. One cell's values scatter about the glass's.", "atoms_in_the_cell": {"Hf": 26, "La": 6, "O": 65, "Si": 2}, "structure": {"method": "A learned potential's quench, last relaxed in r²SCAN+rVV10 by our DFT code.", "cubic_cell_side_angstrom": 10.873, "positions_angstrom": {"Hf": [[0.1, 3.26, 5.51], [3.38, 2.21, 4.58], [4.62, 10.41, 9.03], [9.43, 0.14, 5.84], [6.1, 1.77, 0.92], [0.53, 8.08, 5.52], [5.89, 7.19, 3.23], [9.63, 5.41, 7.72], [6.19, 4.79, 6.01], [7.28, 2.16, 4.41], [1.0, 3.86, 2.16], [1.88, 5.29, 9.96], [9.52, 6.39, 0.23], [4.1, 4.15, 1.39], [1.34, 8.53, 9.24], [4.02, 3.08, 7.77], [3.79, 7.66, 0.04], [1.97, 0.03, 7.15], [1.16, 7.46, 2.21], [7.96, 7.85, 6.39], [3.79, 9.9, 2.57], [8.99, 5.38, 3.78], [9.22, 8.65, 3.12], [3.18, 5.36, 4.37], [6.61, 9.24, 0.49], [0.96, 0.22, 3.34]], "La": [[2.11, 1.28, 10.78], [9.37, 1.21, 0.96], [6.32, 5.11, 9.79], [5.29, 10.47, 5.59], [3.96, 7.37, 6.98], [7.34, 1.64, 8.49]], "O": [[10.01, 7.17, 6.74], [5.05, 5.13, 7.7], [7.61, 5.93, 7.08], [2.06, 10.63, 1.74], [10.21, 8.03, 1.45], [7.76, 2.26, 10.66], [9.26, 9.05, 5.19], [3.42, 1.17, 8.86], [3.41, 1.49, 6.43], [6.09, 8.38, 6.47], [9.91, 3.37, 7.67], [1.47, 8.59, 7.23], [4.12, 2.06, 1.12], [0.13, 5.12, 0.75], [10.79, 1.98, 9.84], [5.48, 3.0, 9.12], [2.27, 6.98, 5.24], [5.32, 8.57, 9.78], [1.01, 8.95, 3.6], [0.34, 5.84, 8.86], [1.79, 4.23, 5.37], [9.86, 10.6, 2.99], [8.47, 10.16, 10.51], [0.57, 1.87, 1.84], [5.41, 10.51, 1.69], [7.44, 8.78, 2.33], [4.29, 3.84, 5.57], [4.88, 8.73, 3.87], [5.98, 3.86, 0.92], [10.39, 6.97, 3.83], [2.97, 9.48, 10.21], [3.09, 8.13, 1.94], [4.6, 5.61, 2.76], [2.23, 3.75, 0.47], [9.74, 4.85, 5.68], [10.32, 3.91, 3.41], [8.51, 5.88, 1.84], [5.04, 6.25, 5.06], [1.81, 5.69, 2.8], [7.88, 7.76, 10.38], [6.73, 2.89, 6.42], [2.97, 3.56, 3.06], [3.97, 5.59, 10.79], [7.7, 7.06, 4.34], [5.89, 0.2, 7.69], [7.51, 0.29, 5.33], [9.52, 0.8, 7.75], [0.57, 10.42, 5.62], [5.54, 7.6, 1.21], [3.11, 0.1, 4.13], [2.88, 7.04, 9.02], [3.68, 9.75, 7.28], [10.26, 8.23, 9.7], [7.47, 1.67, 2.43], [1.61, 7.24, 0.16], [8.66, 5.32, 9.57], [8.37, 9.07, 8.0], [1.08, 10.54, 8.87], [2.55, 3.98, 8.61], [7.31, 4.26, 4.25], [0.89, 1.87, 7.15], [1.29, 1.91, 4.37], [5.33, 1.69, 4.17], [6.03, 0.26, 10.33], [9.42, 1.92, 4.99]], "Si": [[8.79, 8.88, 9.54], [10.57, 1.98, 8.26]]}}, "density": {"method": "The volume that VASP's r²SCAN+rVV10 gave after the learned potential's quench.", "known_error": "It was 4% from the measured density (root mean square) in 45 oxide glasses and dense films.", "g_per_cm3": 8.49}, "thermal_conductivity": {"method": "Calculated by the harmonic theory of Allen and Feldman, in r²SCAN+rVV10 without spin, by our plane-wave PAW DFT code. That relaxed the cell's atoms again at its volume, to 0.003 eV/Å, and found its force constants by perturbation theory, at 500 eV and Γ. They were interpolated to 4×4×4 wavevectors, with the long-ranged forces of the Born charges. A mode's diffusivity sums its couplings to the others by the heat flux, and we gave that sum's delta function a Gaussian's standard deviation of 1.1 meV, which is four spacings of the lower half of the modes. The modes have Bose–Einstein statistics, and the structure is frozen at every temperature. Anharmonicity, the long free paths of sound waves, any electrons' heat and a film's interfaces are left out.", "known_error": "It usually reads low, and it failed its check on films. For about 55 bulk oxide glasses at room temperature, it gave a median 0.8 of the measured value, and 0.65 to 1.1 for eight in ten. About a quarter of those were measured as diffusivities, which we multiplied by our own heat capacities. For 19 oxide and nitride films the median was 0.8 too, but that range was 0.5 to 1.6, and it predicted the changes between one laboratory's films no better than assuming none. In–Zn and In–Ga–Zn oxides read 0.45 to 0.75, and no oxide of Hf or Zr could be checked. Other temperatures are nearly unchecked, and the cold values can be much lower still, as Si₃N₄'s was at 100 K.", "at_300_k_w_per_m_k": 0.796, "along_x_y_and_z_at_300_k_w_per_m_k": [0.839, 0.799, 0.751], "by_temperature_w_per_m_k": {"100 K": 0.411, "150 K": 0.557, "200 K": 0.665, "250 K": 0.742, "300 K": 0.796, "400 K": 0.864, "500 K": 0.901, "600 K": 0.923}}, "dielectric_response": {"method": "Perturbation theory in r²SCAN+rVV10 by our DFT code, on a shifted 2×2×2 mesh, with the ions' part from the harmonic modes at Γ. One soft mode can dominate that part in a cell.", "known_error": "These weren't themselves checked against measurements. In 356 oxide cells both constants were a median 2% above those of a method in VASP, whose static constant erred by about 25% against measured oxides. That one was 1.6 to 1.8 times too high for five of nine films with much La or Zr, and only 0.4 to 0.6 of the four highest measured constants, those of Nb₂O₅, SrTa₂O₆, LaLuO₃ and a bismuth borate.", "electronic_dielectric_constant": 4.22, "static_dielectric_constant": 19.9, "mean_born_charges_e": {"Hf": 4.93, "La": 4.27, "O": -2.47, "Si": 3.46}}, "run_times": ["r²SCAN+rVV10 relaxation, perturbation theory with a field and Allen–Feldman sums in our DFT code (99 atoms): 934 s on 16 vCPUs (AMD EPYC)."]}